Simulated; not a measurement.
{"formula": "K2NdPmS4", "space_group": "P2/m", "property": "relaxed structure and formation energy", "method": {"name": "r²SCAN+rVV10", "program": "our DFT code"}, "notes": ["A learned potential took the relaxation's first steps, and DFT finished it. No distortion of lower symmetry was looked for, except any that an order of spins or orbitals brings, so the crystal may be unstable against one.", "The hull is built from a list of measured and predicted phases of these elements, in the same method. Most of those were relaxed by a learned potential and then loosely by DFT, which in a few left the potential's cell as it was.", "The density takes Pm's mass number as 145.", "A label such as K1 counts that element's sites, in the structure's order.", "The formation energy is relative to bcc K, double hcp Nd, double hcp Pm and orthorhombic S₈.", "Our list of phases has no other structure of this formula, so none was compared.", "Nd and Pm are calculated as trivalent, with their 4f electrons held in the core, so those moments and levels are left out. Their PAW files are pslibrary's, regenerated with an added f projector that was set by agreement with VASP.", "Holding 4f in the core leaves false steps in formation energy from one lanthanide to the next. The energy above the hull mostly cancels these steps. A frozen 4f shell overstates the lanthanides' contraction. In our r²SCAN tests against measured cells, insulators' volumes were typically 2% too large with Pr or Nd and 1 to 2% too small with Dy to Tm, against 0.5% too large with Y, La or Lu.", "Promethium has no stable isotope, so this crystal is radioactive.", "The gap in r²SCAN+rVV10 is usually too narrow, but the 4f levels that are left out, above all Pr's and Tb's, can really lie inside a wide gap, and make the real one narrower still."], "structure": {"cell": {"a": 7.196, "b": 4.154, "c": 7.67, "beta": 108.23}, "sites": [["K", "1a", 0, 0, 0], ["K", "1e", 0.5, 0.5, 0], ["Nd", "1f", 0, 0.5, 0.5], ["Pm", "1g", 0.5, 0, 0.5], ["S", "2m", 0.2385, 0, 0.7107], ["S", "2n", 0.2649, 0.5, 0.2901]], "relaxed_in": "r²SCAN+rVV10", "before_relaxation": {"source": "a calculated one from the Alexandria database", "space_group": "P2/m", "cell": {"a": 7.243, "b": 4.181, "c": 7.781, "beta": 108.05}, "sites": [["K", "1a", 0, 0, 0], ["K", "1e", 0.5, 0.5, 0], ["Nd", "1f", 0, 0.5, 0.5], ["Pm", "1g", 0.5, 0, 0.5], ["S", "2m", 0.2372, 0, 0.7072], ["S", "2n", 0.2662, 0.5, 0.2935]]}}, "values": {"formation_energy_eV_per_atom": -2.157, "energy_above_hull_meV_per_atom": 0, "band_gap_eV": 2.53, "gap_is_direct": true, "least_direct_gap_eV": 2.53, "density_g_per_cm3": 3.78, "volume_Å3_per_atom": 27.22, "magnetic_order_without_4f_moments": "none", "dimensions_of_bonding": 3, "is_polar": false, "nearest_neighbours_Å": {"Pm–S": 2.84, "Nd–S": 2.85, "K–S": 3.19}, "neighbours": {"K1": "6 S at 3.20 Å [KS₆ octahedron, angles 81 to 99°]", "K2": "6 S at 3.19 Å [KS₆ octahedron, angles 81 to 99°]", "Nd": "6 S at 2.85 Å [NdS₆ octahedron, angles 86 to 94°]", "Pm": "6 S at 2.84 Å [PmS₆ octahedron, angles 86 to 94°]", "S1": "1 Pm at 2.84 Å, 2 Nd at 2.85 Å and 3 K (2 at 3.19 and 1 at 3.20 Å)", "S2": "2 Pm at 2.84 Å, 1 Nd at 2.85 Å and 3 K (1 at 3.19 and 2 at 3.20 Å)"}, "lowest_mixture_of_other_formulas": [{"formula": "KNdS2", "space_group": "R-3m", "share_of_atoms": 0.5, "formation_energy_eV_per_atom": -2.15, "structure_is_from": "the Materials Project"}, {"formula": "KPmS2", "space_group": "R-3m", "share_of_atoms": 0.5, "formation_energy_eV_per_atom": -2.164, "structure_is_by_analogy": true}], "energy_above_that_mixture_meV_per_atom": 0}, "notes_on_the_results": {"notes": ["Through its 6 S, Nd shares edges with 2 Nd and 4 Pm. Through its 6 S, Pm shares edges with 4 Nd and 2 Pm. That count leaves out K.", "No moments survive from a start with parallel spins.", "The band gap is direct, at Γ. The conduction bands are as low at the zone-boundary point k = (0.5, 0.5, −0.5), to within 0.01 eV. Here k is in the reciprocal axes of the conventional cell."], "on_the_method": {"known_error": "On compounds with a large volume per atom in our tests, it missed measured formation enthalpies by 0.06 eV per atom and volumes by 1.7% on average. Its competing phases and elements may have used any of our builds. Put on one zero, their energies agreed within 0.13 meV per atom in nine of ten, but about one magnetic run in fifty ended in another state."}}, "run_times": {"relaxation_and_ground_state": ["The learned potential PET-OMat, first guess at the structure, which DFT may not use (8 atoms): 7 s on 4 vCPUs (AMD EPYC).", "Our DFT code, r²SCAN+rVV10 single point, 2 runs (8 atoms): 6 s (168 k-points) and 9 s (48 k-points, spin-polarised) on 4 vCPUs (AMD EPYC).", "Our DFT code, r²SCAN+rVV10 relaxation (8 atoms, 48 k-points, 5 steps): 7 s on 4 vCPUs (AMD EPYC).", "Our DFT code, r²SCAN+rVV10 single point with band energies (8 atoms, 48 k-points, bands at 111 k-points): 5 s on 16 vCPUs (Intel Xeon).", "Our DFT code, r²SCAN+rVV10 single point with band energies (8 atoms, 48 k-points, bands at 21 k-points): 4 s on 4 vCPUs (AMD EPYC).", "Together these used 3.5 vCPU-minutes."]}}